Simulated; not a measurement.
{"formula": "CaPd2F11", "space_group": "I4/mcm", "property": "magnetic moments under pressure", "method": {"name": "r²SCAN, from cells of slightly less and more volume with the shape and atoms relaxed, at 0 K", "program": "dft", "known_error": "In our tests of r²SCAN on three strongly magnetic metals, the net moment's fall with pressure was within 12% of the measured one in two of them, but three times too small in YFe₂, and in 29 crystals whose d ln m/d ln V was 1 or more, another meta-GGA found no magnetic order in half, and typically differed by a factor of two in the rest."}, "notes": ["The remaining notes are on the crystal's structure and ground state.", "Without a U, r²SCAN can turn an insulating oxide or halide with moments into a metal.", "r²SCAN can give a metal moments that are too large, or that the real one lacks, and can choose the wrong order."], "caution": "The crystal's structure or ground state is in some doubt; see the notes after the results.", "structure": {"cell": {"a": 8.757, "c": 10.24}, "sites": [["Ca", "4a", 0, 0, 0.25], ["Pd", "8h", 0.162, 0.662, 0], ["F", "4d", 0, 0.5, 0], ["F", "8h", 0.309, 0.809, 0], ["F", "32m", 0.0568, 0.2261, 0.3692]], "relaxed_in": "r²SCAN", "starting_structure": "a calculated one from the Alexandria database"}, "values": {"log_moment_slope_with_log_volume": 0.01, "hydrostatic_bulk_modulus_GPa": 57.9}, "ground_state": {"method": "r²SCAN", "program": "dft", "energy_above_hull_meV_per_atom": 31, "magnetic_order": "ferromagnetic", "kind_of_order_is_decided_in_this_method": false}, "notes_on_the_results": {"notes": ["With 2% less and more volume (steps of 0.02 in ln V), and the shape and atoms relaxed, in the same magnetic order, the pressure changes by +1.23 and −1.08 GPa, which is a bulk modulus of 57.9 GPa. Each 1% of volume changes a by 0.25% and c by 0.50%.", "The integral of the spin density's size, which is 0.07 μB per atom, changes by −0.01% when squeezed and by +0.01% when stretched, so d ln m/d ln V is 0.01. The net moment doesn't change.", "The remaining notes are on the crystal's structure and ground state.", "The magnetic order is undecided, since the lowest states are too close to rank with confidence.", "The ground state's Fermi level lies about 0.2 eV below a gap of about 1.6 eV, with 2 holes between them for every 28 atoms."]}, "run_times": {"this_property": ["r²SCAN relaxation in a fixed cell, 5 runs (28 atoms, 6×6×6 k-mesh, spin-polarised): from 31 s (2 steps) to 72 s (5 steps) on 16 vCPUs (AMD EPYC), summing to 3.7 min."]}}